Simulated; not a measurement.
{"reaction": "[RuO₂(H₂O)₄]²⁺ + 2 e⁻ ⇌ [Ru(OH)₄(H₂O)₂]", "what": "Reduction of Ru(VI) with only water's ligands, at a net charge of +2, to Ru(IV), with no proton", "about": "An equilibrium in water at 25 °C and infinite dilution, of the sort that decides what wet etches, cleans and polishes dissolve and keep in solution. A complex here has one central atom, and is given in its lowest form found, with whatever number of bound waters that has. Ions and ligands are crossed to fill series, so many of these species would really precipitate, polymerise or react further, or form too slowly to be seen, and none of that is considered.", "series": ["Reduction of M(VI) with only water's ligands, at a net charge of +2, to M(IV), with no proton", "Reduction of Ru(VI) with only water's ligands, at a net charge of q, to Ru(IV), with no proton"], "method": {"solvent": "There are two models of the water, both inside a continuum. The fuller one gives each solute 12 explicit outer waters, beyond any that are bound to its centre. The other has no outer waters. The continuum has no hydrogen bonds, and hydrates small or highly charged ions too weakly, so without outer waters a reaction that neutralises charge is often too favourable by many powers of ten.", "structures": "The learned potential OrbMol-v2, with a cheap continuum and corrections from DFT, searched the number of bound waters, the donors, the protons' places, the shape and the conformation. The lowest forms were then relaxed in B3LYP-D4 by PySCF, in C-PCM water with SMD's radii, with def2-SVP on H to F, def2-TZVP on heavier atoms (less the main groups' f functions), and diffuse functions on N, chalcogens and halogens. They were ranked by their free energy in ωB97M-V, the main method, less 8 kJ/mol for each bound water, which is our estimate of its gain from outer waters. The lowest was given outer waters, as were any close second and any likely form with one or two more bound waters, which may last only among outer ones. The lowest of those was then taken, by that method and the potential's vibrations, or by DFT's own where those were in doubt. It's used in every method. The model with no outer waters uses the form from which that cluster was begun, which needn't be its own lowest. Except under its clusters, a species is described below as it is with no outer waters.", "outer_waters": "The learned potential searched about 250 arrangements of the outer waters on that form, and B3LYP-D4 relaxed the whole of the likeliest cluster in which the solute keeps its protons and ligands. Its vibrations are from one-sided differences of DFT's forces, less the potential's estimate of their anharmonic error. A solute X has the chemical potential of X(H₂O)₁₂, less that of (H₂O)₁₂ at a twelfth of the liquid's concentration. One minimum so stands for the liquid's many arrangements. Bound waters may come off as it relaxes, which leaves more than 12 outer ones, and those further ones are subtracted at water's own chemical potential. The solute's conformation isn't searched again among the waters, so it may keep an inner hydrogen bond that they would really open. A free ligand, or an ion with only water's ligands, usually has the mean of two or three independent searches. Any CCSD(T) value with outer waters is ωB97M-V's, plus what CCSD(T) changes in the reaction without them, in which each proton is for this counted as H₃O⁺ less H₂O. There is none if a species has another form among the waters.", "free_energies": "All methods share the terms for nuclear motion: a rigid rotor with B3LYP-D4's unscaled harmonic vibrations, from differences of its forces, with Grimme's free-rotor entropy for modes under about 100 cm⁻¹. Small imaginary wavenumbers, which waters' nearly free turns often give, count as real. The terms include the spin's multiplicity and the symmetry number, which for a complex and its clusters is that of its donors on the nearest ideal polyhedron, halved if it's chiral and its ligand isn't. A linear complex has the whole molecule's, if that is larger. Other forms, conformers and orbital degeneracy aren't counted. Solutes are at 1 mol/L, and water is the pure liquid.", "stand_ins": "So it searched again, with a closed-shell element standing in for the centre, for the outer waters of [RuO₂(H₂O)₄]²⁺. DFT relaxed both results with the real element, and the second was taken if it was clearly lower or a new form.", "energies": "Final energies are single points by PySCF, in the def2-TZVPD basis with density fitting, in SMD's continuum of water at 25 °C, with SMD18's radii for Br and I and at least 2 Å for each metal. Elements past Kr have def2's scalar-relativistic core potentials, and there is no other relativity, no spin–orbit coupling and no counterpoise correction. The second continuum is C-PCM, with 1.2 times the van der Waals radii (1.32 Å for H, and at least 2.4 Å for metals) and no surface tensions. The values in a vacuum are on the same structures. There most ions with two or more negative charges don't bind their last electrons, which only the basis holds in. Open shells are unrestricted. Several fillings of the centre's open shell were tried where its levels lie close.", "water": "With outer waters, a water molecule's chemical potential is the step from (H₂O)₁₂ to (H₂O)₁₃, by the means of about 16 searches of each. Without them, it's that of one molecule in the continuum, at 55.34 mol/L.", "protons": "With outer waters, the proton's chemical potential is calculated, as the step from (H₂O)₁₂ to H⁺(H₂O)₁₂. Without them it isn't calculated: its hydration free energy is −1112.5 kJ/mol, which Tissandier and colleagues derived from measurements (as given by Kelly, Cramer and Truhlar, J. Phys. Chem. B 111, 408).", "electrons": "The electron is at the standard hydrogen electrode, with H₂ gas at 1 bar calculated in the same method.", "properties": "Charges, spins and Wiberg's bond orders are of ωB97M-V's orbitals in SMD, in intrinsic atomic orbitals that are built on the free atoms' Hartree–Fock orbitals. The frontier levels are that calculation's too, where the lowest empty one is often a diffuse state, and the dipole is about the centre of mass.", "tests": "Of 464 species that were searched again with twice the starts, 13 came out over 14 kJ/mol lower with outer waters, which is 2.5 powers of ten in a constant, and 13 as much higher. The largest fall was 25 kJ/mol. Of 925 searches of outer waters on ions that had several, 1 ended over 25 kJ/mol above their middle one, or the lower of two. Such a stray is left out, but wouldn't be noticed in a complex with a ligand, which nearly always has only one. In 189 reactions with no outer waters, ωB97M-V/def2-QZVPPD was 2.9 kJ/mol from the main method on average (4.2% of their free energies' mean size). In 189 reactions with no outer waters, ωB97M-V by Psi4 was 0.9 kJ/mol from the main method on average (1.3% of their free energies' mean size).", "runs": "The runs below include those on rival forms, whose warnings needn't apply to the forms that are used."}, "results": [{"model": "with 12 outer waters", "equation": "[RuO₂(H₂O)₄]²⁺ + 2 e⁻ ⇌ [Ru(OH)₄(H₂O)₂]", "known_error": "Against 76 potentials that were measured, or follow from measured constants, ωB97M-V's values with 12 outer waters were 0.20 V off on average (34% of their mean size), with a mean error of +0.12. The other methods' average misses were: PBE0-D3(BJ) 0.19, r²SCAN-D4 0.31, CCSD(T) 0.08 (on 12). Between like-charged cases that differ only in the ion or the ligand, the 104 changes were off by 35% of their measured mean size, and 96% of the 83 of 0.2 V or more had the right sign. Within one oxidation state, the 46 changes were off by 14% of their measured mean size, and 100% of the 35 of 0.2 V or more had the right sign. The check of ωB97M-V, whose marks were 0.3 V, 50% and 85%, was passed. For the 47 with only water's ligands, the mean error was +0.14, with a standard deviation of 0.27. Too few have this case's charges or this ion to give an error for those.", "scatter": "Independent searches of one solute's outer waters scatter by about 6 kJ/mol, which here is a standard deviation of about 0.03 in the value.", "standard potential against the hydrogen electrode, in V": {"ωB97M-V": 1.58, "PBE0-D3(BJ)": 1.42, "r²SCAN-D4": 1.1}, "agreement": "The 3 methods agree in sign, and span 0.48, or 30% of ωB97M-V's value. They share the structures and the model of the water, whose errors aren't in that spread."}, {"model": "with no outer waters", "equation": "[RuO₂(H₂O)₄]²⁺ + 2 e⁻ ⇌ [Ru(OH)₄(H₂O)₂]", "known_error": "Against 76 potentials that were measured, or follow from measured constants, ωB97M-V's values with no outer waters were 0.47 V off on average (83% of their mean size), with a mean error of +0.43. The other methods' average misses were: PBE0-D3(BJ) 0.36, r²SCAN-D4 0.27, LC-ωPBE-D3(BJ) 0.44, CCSD(T) 0.29 (on 12). Between like-charged cases that differ only in the ion or the ligand, the 104 changes were off by 29% of their measured mean size, and 99% of the 83 of 0.2 V or more had the right sign. Within one oxidation state, the 46 changes were off by 18% of their measured mean size, and 100% of the 35 of 0.2 V or more had the right sign. The check of ωB97M-V, whose marks were 0.3 V, 50% and 85%, was missed. For the 47 with only water's ligands, the mean error was +0.43, with a standard deviation of 0.37. Too few have this case's charges or this ion to give an error for those.", "standard potential against the hydrogen electrode, in V": {"ωB97M-V": 1.83, "PBE0-D3(BJ)": 1.51, "r²SCAN-D4": 1.24, "LC-ωPBE-D3(BJ)": 1.66}, "agreement": "The 4 methods agree in sign, and span 0.59, or 32% of ωB97M-V's value. They share the structures and the model of the water, whose errors aren't in that spread.", "in_another_continuum": {"ωB97M-V in C-PCM": 2.09}}], "free_energy's_parts_kJ_per_mol, with H₂ as the reductant": {"ωB97M-V energy in a vacuum": 1026.6, "ωB97M-V SMD solvation": 895.0, "the protons' cited hydration": -2225.1, "B3LYP-D4 nuclear motion, with spin and symmetry": -49.2, "total with no outer waters": -352.6, "ωB97M-V change to the model with outer waters": 48.4, "total with 12 outer waters": -304.2}, "species": [{"species": "[RuO₂(H₂O)₄]²⁺", "spin": "triplet", "spins_tried": ["triplet", "singlet"], "ωB97M-V_⟨S²⟩": 2.009, "coordination_number": 6, "shape": "octahedral", "opposite_each_other": ["H₂O and H₂O", "H₂O and O", "H₂O and O"], "bonds_to_the_centre": [{"donor": "O", "B3LYP-D4_lengths_Å": [1.697, 1.698], "ωB97M-V_bond_orders": [1.61, 1.61]}, {"donor": "H₂O", "B3LYP-D4_lengths_Å": [2.064, 2.066, 2.127, 2.198], "ωB97M-V_bond_orders": [0.35, 0.35, 0.27, 0.21]}], "ωB97M-V_charges_e": {"Ru": 1.76, "H₂O, on average": 0.23, "O, on average": -0.34}, "ωB97M-V_spin_on_the_centre": 0.74, "most_positive_proton": {"on": "O", "ωB97M-V_charge_e": 0.463, "B3LYP-D4_bond_length_Å": 0.977}, "ωB97M-V_levels_eV": {"highest filled": -11.334, "lowest empty": -2.818}, "ωB97M-V_dipole_D": 14.3, "ωB97M-V_SMD_solvation_energy_kJ_per_mol": -1063.4, "B3LYP-D4_zero_point_energy_kJ_per_mol": 287.5, "symmetry_number": 2, "searched": {"relaxations by the learned potential": 660, "constitutions ranked by DFT": 24, "forms that DFT began to relax": 17}, "other_forms": [{"form": "[RuO₂(H₂O)₄]²⁺", "spin": "triplet", "shape": "octahedral", "donors": {"H₂O": 4, "O": 2}, "free_energy_above_it_with_no_outer_waters_kJ_per_mol": {"ωB97M-V": -2.7, "PBE0-D3(BJ)": -2.7, "r²SCAN-D4": -2.7, "LC-ωPBE-D3(BJ)": -2.7}}, {"form": "[RuO(OH)₂(H₂O)₃]²⁺", "spin": "singlet", "shape": "octahedral", "donors": {"H₂O": 3, "OH": 2, "O": 1}, "free_energy_above_it_with_no_outer_waters_kJ_per_mol": {"ωB97M-V": 20.3, "PBE0-D3(BJ)": 21.9, "r²SCAN-D4": 9.0, "LC-ωPBE-D3(BJ)": 30.6}}, {"form": "[RuO₂(H₂O)₄]²⁺", "spin": "singlet", "shape": "octahedral", "donors": {"H₂O": 4, "O": 2}, "free_energy_above_it_with_no_outer_waters_kJ_per_mol": {"ωB97M-V": 23.8, "PBE0-D3(BJ)": 26.3, "r²SCAN-D4": 16.1, "LC-ωPBE-D3(BJ)": 35.5}}], "B3LYP-D4_harmonic_wavenumbers_cm⁻¹": "129 140 145 157 163 173 191 203 232 251 270 312 350 358 400 453 465 513 571 656 667 777 788 842 880 912 926 1582 1597 1602 1610 3664 3669 3683 3710 3738 3741 3757 3785", "B3LYP-D4_atoms_Å": "Ru 0.000 0.000 0.000; O -1.167 1.093 1.309; O 0.822 -1.116 1.705; O 1.125 -1.202 -1.246; O -1.354 -1.627 0.213; O -0.857 0.627 -1.325; O 1.316 1.047 0.233; H 1.385 -0.588 2.300; H -1.940 -1.606 0.993; H -0.961 0.921 2.248; H -0.970 -2.523 0.170; H 0.592 -1.780 -1.826; H 0.189 -1.588 2.275; H 1.753 -1.780 -0.770; H -2.128 0.953 1.199", "its_clusters_with_outer_waters": [{"hydrogen_bonds_given_to_the_outer_waters": 8, "hydrogen_bonds_taken_from_them": 1, "ωB97M-V_charge_on_them_e": 0.76, "B3LYP-D4_bonds_to_the_centre_Å": {"O": [1.702, 1.706], "H₂O": [2.038, 2.057, 2.156, 2.163]}, "ωB97M-V_chemical_potential_less_that_with_no_outer_waters_kJ_per_mol": -77.1}, {"hydrogen_bonds_given_to_the_outer_waters": 8, "hydrogen_bonds_taken_from_them": 1, "ωB97M-V_charge_on_them_e": 0.77, "B3LYP-D4_bonds_to_the_centre_Å": {"O": [1.701, 1.709], "H₂O": [2.051, 2.057, 2.076, 2.203]}, "ωB97M-V_chemical_potential_less_that_with_no_outer_waters_kJ_per_mol": -70.4}], "the_first_cluster's_B3LYP-D4_atoms_Å": "Ru 0.000 0.000 0.000; O -0.300 2.015 0.050; O -0.091 0.050 2.153; O 0.212 -2.044 0.089; O -2.121 -0.230 0.352; O -0.346 -0.091 -1.668; O 1.683 0.219 0.121; H -0.943 0.440 2.497; H -2.426 0.299 1.124; H 0.072 2.437 0.892; H -2.501 -1.161 0.487; H -0.461 -2.560 -0.483; H -0.027 -0.871 2.535; H 0.141 -2.386 1.029; H -1.255 2.356 -0.091; O -6.110 -0.551 3.048; H -6.350 -1.327 2.520; H -5.837 0.138 2.394; O -3.728 -0.801 4.295; H -3.821 -0.689 5.253; H -4.649 -0.760 3.918; O -3.239 -2.557 0.692; H -3.059 -2.829 1.636; H -4.202 -2.491 0.603; O -2.507 1.031 2.760; H -2.429 1.909 3.163; H -2.930 0.432 3.435; O -2.639 3.004 -0.378; H -3.154 3.076 0.441; H -3.119 2.328 -0.921; O -3.334 -5.412 4.405; H -2.881 -5.588 5.245; H -4.278 -5.463 4.625; O 0.763 2.970 2.231; H 0.703 2.209 2.833; H 0.278 3.684 2.676; O -0.043 -2.542 2.669; H -0.961 -2.816 2.953; H 0.592 -3.031 3.215; O -2.589 -3.053 3.230; H -2.998 -2.296 3.716; H -2.876 -3.882 3.685; O -1.549 -3.320 -1.280; H -1.370 -4.271 -1.344; H -2.283 -3.226 -0.625; O -5.099 1.473 1.470; H -4.988 1.272 0.527; H -4.195 1.421 1.839; O -3.621 0.883 -1.766; H -4.557 0.635 -1.714; H -3.166 0.325 -1.101"}, {"species": "[Ru(OH)₄(H₂O)₂]", "spin": "triplet", "spins_tried": ["triplet", "singlet"], "ωB97M-V_⟨S²⟩": 2.009, "coordination_number": 6, "shape": "octahedral", "opposite_each_other": ["H₂O and OH", "H₂O and OH", "OH and OH"], "bonds_to_the_centre": [{"donor": "OH", "B3LYP-D4_lengths_Å": [1.929, 1.934, 1.95, 1.952], "ωB97M-V_bond_orders": [0.72, 0.7, 0.64, 0.62]}, {"donor": "H₂O", "B3LYP-D4_lengths_Å": [2.162, 2.179], "ωB97M-V_bond_orders": [0.24, 0.23]}], "ωB97M-V_charges_e": {"Ru": 1.66, "OH, on average": -0.5, "H₂O, on average": 0.17}, "ωB97M-V_spin_on_the_centre": 1.62, "most_positive_proton": {"on": "O", "ωB97M-V_charge_e": 0.441, "B3LYP-D4_bond_length_Å": 0.972}, "ωB97M-V_levels_eV": {"highest filled": -9.593, "lowest empty": -0.676}, "ωB97M-V_dipole_D": 7.55, "ωB97M-V_SMD_solvation_energy_kJ_per_mol": -168.4, "B3LYP-D4_zero_point_energy_kJ_per_mol": 272.6, "symmetry_number": 2, "searched": {"relaxations by the learned potential": 660, "constitutions ranked by DFT": 35, "forms that DFT began to relax": 18}, "other_forms": [{"form": "[Ru(OH)₄(H₂O)]", "spin": "singlet", "shape": "trigonal bipyramidal", "donors": {"OH": 4, "H₂O": 1}, "free_energy_above_it_with_no_outer_waters_kJ_per_mol": {"ωB97M-V": -3.7, "PBE0-D3(BJ)": -0.7, "r²SCAN-D4": 13.5, "LC-ωPBE-D3(BJ)": 5.0}}, {"form": "[Ru(OH)₄(H₂O)₂]", "spin": "singlet", "shape": "octahedral", "donors": {"OH": 4, "H₂O": 2}, "free_energy_above_it_with_no_outer_waters_kJ_per_mol": {"ωB97M-V": 23.1, "PBE0-D3(BJ)": 33.4, "r²SCAN-D4": 35.5, "LC-ωPBE-D3(BJ)": 38.4}}], "B3LYP-D4_harmonic_wavenumbers_cm⁻¹": "72 144 150 158 173 186 194 210 220 242 244 259 278 344 345 358 391 517 525 532 569 582 614 705 723 782 794 969 1042 1583 1586 3720 3729 3736 3755 3768 3769 3794 3803", "B3LYP-D4_atoms_Å": "Ru 0.000 0.000 0.000; O 0.219 -0.284 -1.901; O -0.258 0.509 2.085; O 1.196 -1.443 0.544; O -1.458 1.264 -0.281; O 1.433 1.289 -0.080; O -1.536 -1.532 0.205; H -0.392 -0.972 -2.211; H -1.162 -2.372 0.525; H -0.619 -0.210 2.632; H 1.730 1.373 -1.003; H -1.634 1.404 -1.226; H 0.565 0.786 2.522; H 2.129 -1.179 0.498; H -1.985 -1.751 -0.630", "forms_compared_with_outer_waters": {"about": "Each is from its own search, and as DFT left it. Their free energies are by ωB97M-V and the learned potential's vibrations, and are unsure by about 10 kJ/mol. ", "forms": [{"form": "[Ru(OH)₄(H₂O)₂]", "spin": "triplet", "shape": "octahedral", "donors": {"OH": 4, "H₂O": 2}, "free_energy_kJ_per_mol": 0}, {"form": "[Ru(OH)₄(H₂O)]", "spin": "singlet", "shape": "trigonal bipyramidal", "donors": {"OH": 4, "H₂O": 1}, "free_energy_kJ_per_mol": 35}]}, "its_clusters_with_outer_waters": [{"hydrogen_bonds_given_to_the_outer_waters": 7, "hydrogen_bonds_taken_from_them": 6, "ωB97M-V_charge_on_them_e": -0.02, "B3LYP-D4_bonds_to_the_centre_Å": {"OH": [1.943, 1.949, 1.969, 1.976], "H₂O": [2.1, 2.101]}, "ωB97M-V_chemical_potential_less_that_with_no_outer_waters_kJ_per_mol": -36.6}, {"hydrogen_bonds_given_to_the_outer_waters": 7, "hydrogen_bonds_taken_from_them": 7, "ωB97M-V_charge_on_them_e": -0.07, "B3LYP-D4_bonds_to_the_centre_Å": {"OH": [1.931, 1.963, 1.969, 1.979], "H₂O": [2.084, 2.101]}, "ωB97M-V_chemical_potential_less_that_with_no_outer_waters_kJ_per_mol": -42.4}], "the_first_cluster's_B3LYP-D4_atoms_Å": "Ru 0.000 0.000 0.000; O 0.025 0.120 -1.965; O -0.073 -0.010 2.100; O 1.621 -1.126 0.082; O -1.697 0.956 0.061; O 1.072 1.615 0.137; O -1.043 -1.820 -0.095; H -0.517 -0.596 -2.357; H -1.762 -1.992 0.575; H -0.141 -0.917 2.535; H 1.377 1.969 -0.725; H -1.785 1.623 -0.642; H 0.696 0.477 2.493; H 2.374 -0.624 0.434; H -1.377 -2.039 -1.003; O 2.085 1.543 2.588; H 1.903 2.355 3.085; H 1.853 1.750 1.644; O 1.388 -3.530 1.379; H 0.933 -4.121 0.735; H 1.500 -2.675 0.896; O 0.640 -3.907 -2.863; H 0.885 -4.435 -3.638; H 1.412 -3.296 -2.682; O 2.254 0.330 -3.391; H 2.004 0.316 -4.327; H 1.394 0.241 -2.887; O 1.878 2.947 -2.313; H 2.159 2.134 -2.783; H 0.919 3.007 -2.510; O -1.439 -2.194 -2.697; H -2.237 -2.423 -3.196; H -0.758 -2.886 -2.900; O -3.532 0.392 1.921; H -2.899 0.675 1.206; H -4.414 0.621 1.591; O -2.843 -2.204 1.826; H -3.219 -1.285 1.913; H -3.593 -2.796 1.666; O -0.376 -2.410 3.133; H -1.282 -2.527 2.777; H 0.217 -2.922 2.525; O 2.607 -2.223 -2.190; H 2.622 -1.431 -2.768; H 2.245 -1.863 -1.339; O 0.099 -5.175 -0.471; H -0.858 -5.089 -0.344; H 0.273 -4.762 -1.351; O -0.930 2.565 -2.519; H -1.437 2.599 -3.343; H -0.630 1.621 -2.428"}], "run_times": ["a search by a learned potential (OrbMol-v2, with a cheap continuum), with single points by B3LYP-D4 in C-PCM water in PySCF, 6 runs (3 to 18 atoms): 18 to 240 s each on 8 vCPUs (AMD EPYC).", "relaxation of the likeliest forms by B3LYP-D4 in C-PCM water, in PySCF, 6 runs (15 atoms): 127 to 1,032 s each on 8 vCPUs (AMD EPYC, Intel Xeon).", "a search by a learned potential (OrbMol-v2, with a cheap continuum), with single points and forces by B3LYP-D4 in C-PCM water in PySCF, 5 runs (15 to 18 atoms): 123 to 358 s each on 8 vCPUs (AMD EPYC, Intel Xeon).", "relaxation of the likeliest forms by B3LYP-D4 in C-PCM water, in PySCF, 2 runs (3 to 12 atoms): 17 to 244 s each on 4 vCPUs (AMD EPYC, Intel Xeon).", "vibrations by B3LYP-D4 in C-PCM water, in PySCF, 3 runs (2 to 12 atoms): 5 to 330 s each on 4 vCPUs (AMD EPYC).", "def2-TZVPD single points in PySCF, in four functionals in SMD water, and in ωB97M-V also in C-PCM and a vacuum, 18 runs (2 to 15 atoms): 5 to 530 s each on 4 vCPUs (AMD EPYC, Intel Xeon).", "vibrations by B3LYP-D4 in C-PCM water, in PySCF, 6 runs (15 atoms): 199 to 290 s each on 16 vCPUs (AMD EPYC).", "a search of outer waters by a learned potential (OrbMol-v2, with a cheap continuum), 8 runs (48 to 51 atoms): 419 to 1,093 s each on 32 vCPUs (AMD EPYC, Intel Xeon).", "relaxation with outer waters by B3LYP-D4 in C-PCM water, in PySCF, 12 runs (48 to 51 atoms): 802 to 2,064 s each on 16 vCPUs (AMD EPYC, Intel Xeon).", "a search of outer waters by a learned potential (OrbMol-v2, with a cheap continuum), with a closed-shell stand-in for the centre, 4 runs (51 atoms): 938 to 1,261 s each on 32 vCPUs (AMD EPYC, Intel Xeon).", "def2-TZVPD single points in PySCF, in three functionals in SMD water, 8 runs (48 to 51 atoms): 1,067 to 1,587 s each on 16 vCPUs (AMD EPYC, Intel Xeon).", "vibrations with outer waters by B3LYP-D4 in C-PCM water, in PySCF, 12 runs (51 atoms): 1,198 to 2,126 s each on 32 vCPUs (AMD EPYC, Intel Xeon).", "relaxation by B3LYP-D4 in C-PCM water, in PySCF (2 atoms): 17 s on 4 vCPUs (AMD EPYC)."]}